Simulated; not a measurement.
{"series": "Wet etching by HF, with 3 further water molecules: Ge–SiH₃, with SiH₃ or OSiH₃ on the centre", "what_changes": "the number of OSiH₃ groups on the centre", "about": "These values are gathered from the members' own records, and the series may have further members that aren't given here. A pair of members is compared in the methods that have both. The methods disagree on it if two put it in opposite orders, each by more than any stated margin, and it's otherwise too close to tell if one is within that margin. Signs are counted likewise. A percentage is null where the mean size is within the margin. Agreement between methods doesn't show that they're right.", "quantities": [{"quantity": "the free-energy barrier at 25 °C, in kJ/mol, as the largest rise from the separate reactants, their complex or an intermediate", "methods_and_checks": ["Each cluster is a free molecule, whose name gives the bond that breaks after a dash, or as atoms 1 and 2 of its SMILES, and one step's rate isn't a film's etch rate. The functionals' values are def2-TZVPD single points by PySCF 2.15.1, in SMD water unless another continuum is named, on B3LYP-D4's structures, which a learned potential proposed, and with B3LYP-D4's vibrations. Any CCSD(T) is Psi4 1.11's DLPNO, with MP2's correction to the basis limit and ωB97M-V's solvation. The separate reactants are the cluster alone, and the etchant with its waters, each at 1 mol/L but for water, which is pure. Every method's barrier is along the path whose top is the lowest found by ωB97M-V, though it may start from a minimum beside that path, and every method's highest free energy is on that same path, which needn't be the lowest by the other methods. These calculations missed their check against measurements. ωB97M-V's barriers are 13 kJ/mol (17%) off on average for molecules in water, and order 49 of 53 clearly different pairs rightly, but its differences are about as far off as the measured ones are large. Against films' etch rates it's 27 kJ/mol (30%) off for Si, Ge and their compounds, and 44 (54%) too low for metals' oxides. It orders only 24 of 35 clear pairs of films rightly, and wrongly makes nitride faster than silica in dilute HF, and Ge slower than Si in H₂O₂."], "members": [{"member": "Ge(SiH₃)₃–SiH₃", "note": "Direct.", "ωB97M-V": 202.8, "PBE0-D3(BJ)": 202.5, "r²SCAN-D4": 198.5, "LC-ωPBE-D3(BJ)": 213.2, "ωB97M-V in C-PCM": 216.8}, {"member": "Ge(OSiH₃)(SiH₃)₂–SiH₃", "note": "Direct.", "ωB97M-V": 153.5, "PBE0-D3(BJ)": 154.7, "r²SCAN-D4": 150.5, "LC-ωPBE-D3(BJ)": 162.8, "ωB97M-V in C-PCM": 164.9}, {"member": "Ge(OSiH₃)₂(SiH₃)–SiH₃", "note": "Associative.", "ωB97M-V": 155.5, "PBE0-D3(BJ)": 154.4, "r²SCAN-D4": 150.3, "LC-ωPBE-D3(BJ)": 163.3, "ωB97M-V in C-PCM": 171.0}, {"member": "Ge(OSiH₃)₃–SiH₃", "note": "Direct.", "ωB97M-V": 196.2, "PBE0-D3(BJ)": 192.0, "r²SCAN-D4": 168.1, "LC-ωPBE-D3(BJ)": 199.6, "ωB97M-V in C-PCM": 200.2}], "agreement": {"margin": 4.0, "all methods": {"on_each_member's_sign": {"agree": 4, "disagree": 0}, "on_each_pair's_order": {"agree": 5, "disagree": 0, "too_close_to_tell": 1}}, "PBE0-D3(BJ) against ωB97M-V": {"on_each_member's_sign": {"agree": 4, "disagree": 0}, "on_each_pair's_order": {"agree": 5, "disagree": 0, "too_close_to_tell": 1}, "mean_difference": -1.1, "mean_absolute_difference_as_percent_of_the_mean_size": 1.0, "mean_absolute_difference_in_changes_between_members_as_percent_of_their_mean_size": 9.0}, "r²SCAN-D4 against ωB97M-V": {"on_each_member's_sign": {"agree": 4, "disagree": 0}, "on_each_pair's_order": {"agree": 5, "disagree": 0, "too_close_to_tell": 1}, "mean_difference": -10.1, "mean_absolute_difference_as_percent_of_the_mean_size": 5.7, "mean_absolute_difference_in_changes_between_members_as_percent_of_their_mean_size": 40.4}, "LC-ωPBE-D3(BJ) against ωB97M-V": {"on_each_member's_sign": {"agree": 4, "disagree": 0}, "on_each_pair's_order": {"agree": 5, "disagree": 0, "too_close_to_tell": 1}, "mean_difference": 7.73, "mean_absolute_difference_as_percent_of_the_mean_size": 4.4, "mean_absolute_difference_in_changes_between_members_as_percent_of_their_mean_size": 11.9}, "ωB97M-V in C-PCM against ωB97M-V": {"on_each_member's_sign": {"agree": 4, "disagree": 0}, "on_each_pair's_order": {"agree": 5, "disagree": 0, "too_close_to_tell": 1}, "mean_difference": 11.2, "mean_absolute_difference_as_percent_of_the_mean_size": 6.3, "mean_absolute_difference_in_changes_between_members_as_percent_of_their_mean_size": 19.7}}}, {"quantity": "the path's highest free energy above the separate reactants at 25 °C, in kJ/mol", "methods_and_checks": ["Each cluster is a free molecule, whose name gives the bond that breaks after a dash, or as atoms 1 and 2 of its SMILES, and one step's rate isn't a film's etch rate. The functionals' values are def2-TZVPD single points by PySCF 2.15.1, in SMD water unless another continuum is named, on B3LYP-D4's structures, which a learned potential proposed, and with B3LYP-D4's vibrations. Any CCSD(T) is Psi4 1.11's DLPNO, with MP2's correction to the basis limit and ωB97M-V's solvation. The separate reactants are the cluster alone, and the etchant with its waters, each at 1 mol/L but for water, which is pure. Every method's barrier is along the path whose top is the lowest found by ωB97M-V, though it may start from a minimum beside that path, and every method's highest free energy is on that same path, which needn't be the lowest by the other methods. These calculations missed their check against measurements. ωB97M-V's barriers are 13 kJ/mol (17%) off on average for molecules in water, and order 49 of 53 clearly different pairs rightly, but its differences are about as far off as the measured ones are large. Against films' etch rates it's 27 kJ/mol (30%) off for Si, Ge and their compounds, and 44 (54%) too low for metals' oxides. It orders only 24 of 35 clear pairs of films rightly, and wrongly makes nitride faster than silica in dilute HF, and Ge slower than Si in H₂O₂."], "members": [{"member": "Ge(SiH₃)₃–SiH₃", "ωB97M-V": 202.8, "PBE0-D3(BJ)": 202.5, "r²SCAN-D4": 198.5, "LC-ωPBE-D3(BJ)": 213.2, "ωB97M-V in C-PCM": 216.8}, {"member": "Ge(OSiH₃)(SiH₃)₂–SiH₃", "ωB97M-V": 153.5, "PBE0-D3(BJ)": 154.7, "r²SCAN-D4": 150.5, "LC-ωPBE-D3(BJ)": 162.8, "ωB97M-V in C-PCM": 164.9}, {"member": "Ge(OSiH₃)₂(SiH₃)–SiH₃", "ωB97M-V": 155.5, "PBE0-D3(BJ)": 154.4, "r²SCAN-D4": 150.3, "LC-ωPBE-D3(BJ)": 163.3, "ωB97M-V in C-PCM": 171.0}, {"member": "Ge(OSiH₃)₃–SiH₃", "ωB97M-V": 196.2, "PBE0-D3(BJ)": 192.0, "r²SCAN-D4": 168.1, "LC-ωPBE-D3(BJ)": 199.6, "ωB97M-V in C-PCM": 200.2}], "agreement": {"margin": 4.0, "all methods": {"on_each_member's_sign": {"agree": 4, "disagree": 0}, "on_each_pair's_order": {"agree": 5, "disagree": 0, "too_close_to_tell": 1}}, "PBE0-D3(BJ) against ωB97M-V": {"on_each_member's_sign": {"agree": 4, "disagree": 0}, "on_each_pair's_order": {"agree": 5, "disagree": 0, "too_close_to_tell": 1}, "mean_difference": -1.1, "mean_absolute_difference_as_percent_of_the_mean_size": 1.0, "mean_absolute_difference_in_changes_between_members_as_percent_of_their_mean_size": 9.0}, "r²SCAN-D4 against ωB97M-V": {"on_each_member's_sign": {"agree": 4, "disagree": 0}, "on_each_pair's_order": {"agree": 5, "disagree": 0, "too_close_to_tell": 1}, "mean_difference": -10.1, "mean_absolute_difference_as_percent_of_the_mean_size": 5.7, "mean_absolute_difference_in_changes_between_members_as_percent_of_their_mean_size": 40.4}, "LC-ωPBE-D3(BJ) against ωB97M-V": {"on_each_member's_sign": {"agree": 4, "disagree": 0}, "on_each_pair's_order": {"agree": 5, "disagree": 0, "too_close_to_tell": 1}, "mean_difference": 7.73, "mean_absolute_difference_as_percent_of_the_mean_size": 4.4, "mean_absolute_difference_in_changes_between_members_as_percent_of_their_mean_size": 11.9}, "ωB97M-V in C-PCM against ωB97M-V": {"on_each_member's_sign": {"agree": 4, "disagree": 0}, "on_each_pair's_order": {"agree": 5, "disagree": 0, "too_close_to_tell": 1}, "mean_difference": 11.2, "mean_absolute_difference_as_percent_of_the_mean_size": 6.3, "mean_absolute_difference_in_changes_between_members_as_percent_of_their_mean_size": 19.7}}}, {"quantity": "the free energy of the whole reaction with the neutral reagent, between separate molecules with no explicit water at 25 °C, in kJ/mol", "methods_and_checks": ["Each cluster is a free molecule, whose name gives the bond that breaks after a dash, or as atoms 1 and 2 of its SMILES, and one step's rate isn't a film's etch rate. The functionals' values are def2-TZVPD single points by PySCF 2.15.1, in SMD water unless another continuum is named, on B3LYP-D4's structures, which a learned potential proposed, and with B3LYP-D4's vibrations. Any CCSD(T) is Psi4 1.11's DLPNO, with MP2's correction to the basis limit and ωB97M-V's solvation. The separate reactants are the cluster alone, and the etchant with its waters, each at 1 mol/L but for water, which is pure.", "Against eight measured equilibria, ωB97M-V's net reactions are 28 kJ/mol (109%) too favourable for the four in which HF replaces a borate's OH, and 6 (47%) off on average for the rest.", "Against the NBS tables (Wagman et al., J. Phys. Chem. Ref. Data 11, Suppl. 2, 1982), ωB97M-V in SMD hydrates a lone HF 14 kJ/mol (43%) too weakly, and a water 4 kJ/mol (16%) too strongly, which by itself makes the side with HF too high."], "members": [{"member": "Ge(SiH₃)₃–SiH₃", "ωB97M-V": -15.7, "PBE0-D3(BJ)": 3.3, "r²SCAN-D4": -11.9, "LC-ωPBE-D3(BJ)": -2.5, "CCSD(T)": -1.6, "ωB97M-V in C-PCM": -15.0}, {"member": "Ge(OSiH₃)(SiH₃)₂–SiH₃", "ωB97M-V": -55.4, "PBE0-D3(BJ)": -35.5, "r²SCAN-D4": -52.0, "LC-ωPBE-D3(BJ)": -42.8, "CCSD(T)": -43.5, "ωB97M-V in C-PCM": -54.7}, {"member": "Ge(OSiH₃)₂(SiH₃)–SiH₃", "ωB97M-V": -68.5, "PBE0-D3(BJ)": -49.6, "r²SCAN-D4": -66.5, "LC-ωPBE-D3(BJ)": -57.7, "CCSD(T)": -59.7, "ωB97M-V in C-PCM": -69.5}, {"member": "Ge(OSiH₃)₃–SiH₃", "ωB97M-V": -37.3, "PBE0-D3(BJ)": -23.5, "r²SCAN-D4": -38.6, "LC-ωPBE-D3(BJ)": -30.9, "CCSD(T)": -31.2, "ωB97M-V in C-PCM": -39.3}], "agreement": {"margin": 4.0, "all methods": {"on_each_member's_sign": {"agree": 3, "disagree": 0, "too_close_to_tell": 1}, "on_each_pair's_order": {"agree": 6, "disagree": 0}}, "PBE0-D3(BJ) against ωB97M-V": {"on_each_member's_sign": {"agree": 3, "disagree": 0, "too_close_to_tell": 1}, "on_each_pair's_order": {"agree": 6, "disagree": 0}, "mean_difference": 17.9, "mean_absolute_difference_as_percent_of_the_mean_size": 40.5, "mean_absolute_difference_in_changes_between_members_as_percent_of_their_mean_size": 10.4}, "r²SCAN-D4 against ωB97M-V": {"on_each_member's_sign": {"agree": 4, "disagree": 0}, "on_each_pair's_order": {"agree": 6, "disagree": 0}, "mean_difference": 1.97, "mean_absolute_difference_as_percent_of_the_mean_size": 5.9, "mean_absolute_difference_in_changes_between_members_as_percent_of_their_mean_size": 9.5}, "LC-ωPBE-D3(BJ) against ωB97M-V": {"on_each_member's_sign": {"agree": 3, "disagree": 0, "too_close_to_tell": 1}, "on_each_pair's_order": {"agree": 6, "disagree": 0}, "mean_difference": 10.8, "mean_absolute_difference_as_percent_of_the_mean_size": 24.3, "mean_absolute_difference_in_changes_between_members_as_percent_of_their_mean_size": 12.6}, "CCSD(T) against ωB97M-V": {"on_each_member's_sign": {"agree": 3, "disagree": 0, "too_close_to_tell": 1}, "on_each_pair's_order": {"agree": 6, "disagree": 0}, "mean_difference": 10.2, "mean_absolute_difference_as_percent_of_the_mean_size": 23.1, "mean_absolute_difference_in_changes_between_members_as_percent_of_their_mean_size": 15.4}, "ωB97M-V in C-PCM against ωB97M-V": {"on_each_member's_sign": {"agree": 4, "disagree": 0}, "on_each_pair's_order": {"agree": 6, "disagree": 0}, "mean_difference": -0.4, "mean_absolute_difference_as_percent_of_the_mean_size": 2.5, "mean_absolute_difference_in_changes_between_members_as_percent_of_their_mean_size": 5.6}}}]}